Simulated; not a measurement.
{"formula": "K3B6O10Br", "space_group": "R3m", "property": "lattice thermal conductivity", "of": {"temperature_K": 300}, "method": {"name": "the phonons' Boltzmann equation with three-phonon, four-phonon and isotope scattering, and wave-like tunnelling between branches, on forces from r²SCAN", "program": "The DFT code, phono3py 4.13 and FourPhonon 1.3, with our own scripts for the force constants", "known_error": "In our test of r²SCAN near 300 K on 44 crystals that are bonded in three dimensions, it lay typically 13% above single crystals' measured values and 50% above polycrystals', and one in ten was off by a factor of 2."}, "notes": ["The conductivity is a mean over directions, for the perfect lattice as it is at 0 K, whether or not that survives to this temperature.", "The force constants were fitted to the forces in 70 randomly displaced supercells, with Born charges found by perturbation theory with r²SCAN.", "The strongest bonds set the cubic forces' share, which says little of a loosely held atom.", "The carriers' medians are weighted by the heat that each mode carries, and that of the free path needn't be the product of the other two. These medians follow whichever modes still carry the heat, so more scattering can raise them.", "Branches are counted from the lowest at each wavevector.", "The phonons' mesh has 375 wavevectors, and a listed mode's share of the heat is that of all its equivalent wavevectors together. The modes nearest Γ also stand for the longer waves that the mesh misses, so their shares, and those of the lowest frequencies, depend on the mesh. The four-phonon rates are sampled at random, so the lifetime and share of a mode that is scattered mostly that way can be far off.", "Tunnelling between branches is in the conductivity, and is left out of the shares of the heat and of the medians.", "Wavevectors q are in the reciprocal axes of the conventional cell.", "The remaining notes are on the crystal's structure and ground state.", "The gap in r²SCAN is typically 20 to 30% too narrow, by our tests."], "structure": {"cell": {"a": 10.114, "c": 8.859}, "sites": [["K", "9b", 0.1527, 0.8473, 0], ["B", "9b", 0.1501, 0.8499, 0.5538], ["B", "9b", 0.2461, 0.7539, 0.3359], ["O", "3a", 0, 0, 0.6624], ["O", "9b", 0.2222, 0.7778, 0.4928], ["O", "18c", 0.1002, 0.4328, 0.2572], ["Br", "3a", 0, 0, 0.2205]], "relaxed_in": "r²SCAN", "starting_structure": "a measured one from the Crystallography Open Database"}, "values": {"conductivity_W_per_m_K": 2.4, "conductivity_by_axis_W_per_m_K": {"a": 2.4, "b": 2.4, "c": 2.3}, "isotopically_pure_conductivity_W_per_m_K": 2.4, "conductivity_in_100_nm_grains_W_per_m_K": 2.0, "conductivity_by_axis_within_one_100_nm_grain_W_per_m_K": {"a": 2.0, "b": 2.0, "c": 1.8}, "frequency_below_which_heat_is_carried_in_100_nm_grains_cm-1": {"50%": 78, "90%": 504}, "percent_of_heat_by_the_lowest_three_branches_in_100_nm_grains": 44, "lattice_thermal_diffusivity_mm2_per_s": 1.3, "isochoric_heat_capacity_MJ_per_m3_K": 1.85, "heat_carriers": {"median_free_path_nm": 8.4, "median_speed_km_per_s": 2.2, "median_lifetime_ps": 6.0, "percent_of_heat_capacity_that_carries_half_the_heat": 2.1}, "frequency_below_which_heat_is_carried_cm-1": {"50%": 65, "90%": 448}, "percent_of_heat_by_frequency_cm-1": {"0 to 100": 67, "100 to 200": 11, "200 to 300": 3, "300 to 400": 5, "400 to 500": 5, "500 to 600": 4, "over 600": 5}, "percent_of_heat_by_branch": {"1": 21, "2": 17, "3": 14, "4": 5, "5": 5, "6": 5, "7 to 60": 32}, "modes_that_carry_the_most_heat": [{"branch": 3, "at": "q = (1/5, 0, 0)", "equivalent_wavevectors": 6, "frequency_cm-1": 48, "speed_km_per_s": 4.5, "lifetime_ps": 13, "percent_of_heat": 5.7}, {"branch": 1, "at": "q = (1/5, 0, 0)", "equivalent_wavevectors": 6, "frequency_cm-1": 27, "speed_km_per_s": 3.5, "lifetime_ps": 18, "percent_of_heat": 4.9}, {"branch": 2, "at": "q = (1/5, 0, 0)", "equivalent_wavevectors": 6, "frequency_cm-1": 31, "speed_km_per_s": 3.8, "lifetime_ps": 14, "percent_of_heat": 4.7}, {"branch": 3, "at": "q = (0, 0, 1/5)", "equivalent_wavevectors": 2, "frequency_cm-1": 36, "speed_km_per_s": 4.1, "lifetime_ps": 24, "percent_of_heat": 3.3}, {"branch": 1, "at": "q = (0, 1/5, 1/5)", "equivalent_wavevectors": 6, "frequency_cm-1": 33, "speed_km_per_s": 3.1, "lifetime_ps": 17, "percent_of_heat": 3.3}, {"branch": 1, "at": "q = (1/5, 0, 1/5)", "equivalent_wavevectors": 6, "frequency_cm-1": 29, "speed_km_per_s": 2.5, "lifetime_ps": 17, "percent_of_heat": 2.1}, {"branch": 1, "at": "q = (0, 0, 1/5)", "equivalent_wavevectors": 2, "frequency_cm-1": 30, "speed_km_per_s": 3.6, "lifetime_ps": 20, "percent_of_heat": 2.0}, {"branch": 2, "at": "q = (0, 0, 1/5)", "equivalent_wavevectors": 2, "frequency_cm-1": 30, "speed_km_per_s": 3.6, "lifetime_ps": 20, "percent_of_heat": 2.0}], "heat_capacity_weighted_anharmonic_linewidth_percent_of_frequency": 2.2, "cubic_forces_at_classical_thermal_displacements_percent_of_harmonic": 12, "four_phonon_percent_of_heat_carrying_phonons_scattering": 20, "tunnelling_percent_of_conductivity": 15}, "ground_state": {"method": "r²SCAN", "program": "dft", "energy_above_hull_meV_per_atom": 0, "magnetic_order": "none"}, "notes_on_the_results": {"notes": ["The conductivity would be 29% higher without four-phonon scattering, and 1% higher in the relaxation-time approximation.", "Our own correction for the longest sound waves, which phono3py's mesh samples poorly, gives 11% of the conductivity.", "The grains' walls are taken to scatter every phonon. The conductivity in grains includes 0.36 W/(m K) of tunnelling, which was calculated again with the walls' scattering added to the modes' widths. The values by axis within one grain include tunnelling.", "Tunnelling isn't calculated again for the mean values without four-phonon scattering and with one isotope of each element, but is held at 0.37 W/(m K).", "By the fitted force constants, the lowest optical mode at Γ is 58 cm⁻¹, with 57% of its kinetic energy on Br, 21% on K and 15% on O; and the lowest mode of the waves that double the cell, at q = (1/2, 0, 1/2), is 50 cm⁻¹, with 65% of its kinetic energy on Br and 26% on K. A mode can be low because its atoms are heavy, so these shares needn't show which atom is held most loosely.", "A separate calculation of its harmonic spectrum, by frozen waves, found no imaginary mode at its own wavevectors."]}, "run_times": {"this_property": ["Drawing of randomly displaced supercells: 2 s on 4 vCPUs (Intel Xeon).", "r²SCAN single point, 64 runs: from 6 s (100 atoms, 2 k-points) to 20 s (100 atoms, 9 k-points) on 16 vCPUs (AMD EPYC), summing to 11 min.", "r²SCAN single point, 10 runs (60 atoms, 4 k-points): 13 to 17 s each on 4 vCPUs (AMD EPYC), summing to 2.5 min.", "r²SCAN DFPT permittivity and Born charges with their ground state (20 atoms, 54 k-points, further k-points of its own for the field's response): 7 s on 16 vCPUs (AMD EPYC).", "phono3py and FourPhonon, phonon Boltzmann transport with three-phonon scattering and randomly sampled four-phonon processes, after a fit of force constants to given forces (20 atoms, 375 three-phonon q-points): 4.0 min on 16 vCPUs (AMD EPYC).", "Together these used 4.1 vCPU-hours."]}}